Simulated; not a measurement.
{"formula": "CrTa2O5N", "space_group": "Pc", "property": "magnetic ordering temperature, exchange couplings and magnons", "method": {"name": "r²SCAN+U (U = 1 eV on Cr) fit to collinear orders' energies, with a classical Monte Carlo", "program": "The DFT code and UppASD 6.0.2", "known_error": "On oxides and fluorides with a U it was mostly too low, and came within a quarter of the measured ordering temperature for 7 of 9 in our first test but only 1 of 11 in a second, where it gave 0.1 to 2 times the measured one, and it was far too high for a ferromagnetic iodide."}, "notes": ["These values belong to the calculated collinear order, which may well not be the real one, and another order would have others.", "The couplings are from the energies of collinear orders, with the relaxed crystal held. 17 runs were made, in cells of up to 36 atoms. The k-meshes have 24 to 48 points.", "The model leaves out anisotropy, which can hold a collinear order against a small gain.", "The Curie–Weiss temperature is much rougher than an ordering temperature, and can have the wrong sign where couplings compete.", "A coupling's neighbours are the number of such pairs that an atom of its first site has, on average.", "With the same couplings, quantum spins S would have mean-field and Curie–Weiss temperatures (S + 1)/S times as large as these classical ones.", "With a U the couplings and magnons may still be too strong. Classical spins order too low, which can hide that in the temperature.", "The values leave out spin–orbit coupling.", "The remaining notes are on the crystal's structure and ground state.", "In our tests on oxides, the gap in r²SCAN with a U missed measured ones by 0.5 eV on average, and was about as often too wide as too narrow.", "r²SCAN+U can choose the wrong magnetic order, or give one to a crystal that really has none."], "caution": "Some of these results are doubtful; see the notes after them.", "structure": {"cell": {"a": 4.708, "b": 4.713, "c": 10.259, "beta": 117.1}, "sites": [["Cr", "2a", 0, 0.2506, 0], ["Ta", "2a", 0.3166, 0.2376, 0.3216], ["Ta", "2a", 0.6824, 0.2451, 0.6639], ["O", "2a", 0.0264, 0.4506, 0.8314], ["O", "2a", 0.3038, 0.0595, 0.4997], ["O", "2a", 0.3647, 0.4447, 0.1684], ["O", "2a", 0.6342, 0.0583, 0.8324], ["O", "2a", 0.6968, 0.4501, 0.5016], ["N", "2a", 0.9681, 0.0516, 0.1653]], "relaxed_in": "r²SCAN+U (U = 1 eV on Cr)", "starting_structure": "a calculated one from the Alexandria database"}, "values": {"neel_temperature_K": null, "mean_field_temperature_K": null, "curie_weiss_temperature_K": -20, "model_keeps_the_order": false, "magnon_bandwidth_meV": null, "mean_spins_with_what_they_induce_μB": {"Cr": 3.0}, "chief_couplings": [{"pair": "Cr–Cr", "distance_Å": 4.71, "neighbours": 2, "spins": "parallel", "J_meV": 0.38}, {"pair": "Cr–Cr", "distance_Å": 4.71, "neighbours": 2, "spins": "opposed", "J_meV": 0.24}, {"pair": "Cr–Cr", "distance_Å": 5.65, "neighbours": 2, "spins": "opposed", "J_meV": -0.5}, {"pair": "Cr–Cr", "distance_Å": 5.65, "neighbours": 2, "spins": "parallel", "J_meV": -0.42}, {"pair": "Cr–Cr", "distance_Å": 5.65, "neighbours": 2, "spins": "opposed", "J_meV": -0.41}, {"pair": "Cr–Cr", "distance_Å": 5.65, "neighbours": 2, "spins": "parallel", "J_meV": -0.27}, {"pair": "Cr–Cr", "distance_Å": 6.66, "neighbours": 2, "spins": "opposed", "J_meV": -1.64}]}, "ground_state": {"method": "r²SCAN+U", "program": "dft", "energy_above_hull_meV_per_atom": 48, "magnetic_order": "antiferromagnetic"}, "notes_on_the_results": {"notes": ["They are fitted to E = −Σ J e·e over pairs of unit vectors, so a positive J favours parallel spins. There are 7 couplings, out to 6.7 Å, which take in those of longer bonds. The fit has no separate term for one bond within that reach, at 6.66 Å, so its coupling is either missing or taken in by others. The fit misses the energies by 0.02 meV per spin, where those energies span 4.6 meV per spin.", "All of one atom's couplings add up to: Cr +3.98 meV. In such a sum each counts as positive where it favours this order. In the model, parallel spins lie 4.6 meV per spin above this order, with the structure held.", "Cooled in UppASD, the model ends in a spiral or canted state, 0.06 meV per spin below this order. That gain is 2.8% of the cooled state's energy. In that state the Cr–Cr pairs at 5.65 Å that are parallel in this order have a mean cosine of +0.26, and the Cr–Cr pairs at 5.65 Å that are opposed in this order have a mean cosine of −0.71.", "In a classical Monte Carlo (UppASD) the cooled state orders at 6.7 K, against 16 K in mean field. Since that state isn't the collinear order that was calculated, neither of its temperatures is given as a value.", "The remaining notes are on the crystal's structure and ground state.", "Another structure of this formula, one from the Materials Project in space group Pmn2_1, lies 6 meV per atom below the crystal."]}, "run_times": {"this_property": ["r²SCAN+U single point, 16 runs (spin-polarised): from 12 s (18 atoms, 48 k-points) to 46 s (36 atoms, 24 k-points) on 16 vCPUs, summing to 6.6 min.", "r²SCAN+U single point (18 atoms, 48 k-points, spin-polarised): 13 s on 4 vCPUs (AMD EPYC).", "UppASD, classical Heisenberg Monte Carlo temperature scan with the model's ground state (4 spins and 28 couplings per cell, supercells of some thousands of spins): 82 s on 16 vCPUs (AMD EPYC).", "Together these used 2.1 vCPU-hours."]}}